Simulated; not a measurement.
{"series": "Loss of OiPr from In(OiPr)Z2 as a radical, in the gas", "what_changes": "the ligand Z, which stays", "about": "These values are gathered from the members' own records, and the series may have further members that aren't given here. A pair of members is compared in the methods that have both. The methods disagree on it if two put it in opposite orders, each by more than any stated margin, and it's otherwise too close to tell if one is within that margin. Signs are counted likewise. A percentage is null where the mean size is within the margin. Agreement between methods doesn't show that they're right.", "quantities": [{"quantity": "the reaction's enthalpy at 298 K, in kJ/mol", "methods_and_checks": ["Single points, in Gaussian bases, on PBE0-D3(BJ) structures, with shared vibrational and spin–orbit terms. CCSD(T) is in a triple-zeta basis, with MP2's correction to quadruple zeta. A member may never have been made. The check that follows covers only the members that are marked as within it. On 36 measured main-group bond enthalpies (nearly all to H, halogens or alkyls, and none of them to Ga or In), ωB97M-V is off by a mean of 10 kJ/mol (3.1%), and passes the marks that were set beforehand."], "members": [{"member": "InH2(OiPr) (Z = H)", "ωB97M-V": 332.3, "PBE0-D3(BJ)": 315.5, "r²SCAN-D4": 313.9, "ωB97M(2)": 341.8, "CCSD(T)": 343.0}, {"member": "InMe2(OiPr) (Z = Me)", "ωB97M-V": 338.1, "PBE0-D3(BJ)": 319.8, "r²SCAN-D4": 317.2, "ωB97M(2)": 346.4, "CCSD(T)": 348.3}, {"member": "In(NMe2)2(OiPr) (Z = NMe2, dimethylamido)", "note": "The DFT code warned of In(NMe2)2 in CCSD(T) (large singles), so that method's value is less sure.", "ωB97M-V": 309.0, "PBE0-D3(BJ)": 280.3, "r²SCAN-D4": 262.8, "ωB97M(2)": 315.0, "CCSD(T)": 314.2}, {"member": "In(OiPr)3 (Z = OiPr, isopropoxo)", "ωB97M-V": 305.3, "PBE0-D3(BJ)": 280.5, "r²SCAN-D4": 275.1, "ωB97M(2)": 313.7, "CCSD(T)": 316.3}], "agreement": {"margin": 4.0, "all methods": {"on_each_member's_sign": {"agree": 4, "disagree": 0}, "on_each_pair's_order": {"agree": 4, "disagree": 0, "too_close_to_tell": 2}}, "PBE0-D3(BJ) against ωB97M-V": {"on_each_member's_sign": {"agree": 4, "disagree": 0}, "on_each_pair's_order": {"agree": 5, "disagree": 0, "too_close_to_tell": 1}, "mean_difference": -22.2, "mean_absolute_difference_as_percent_of_the_mean_size": 6.9, "mean_absolute_difference_in_changes_between_members_as_percent_of_their_mean_size": 34.7}, "r²SCAN-D4 against ωB97M-V": {"on_each_member's_sign": {"agree": 4, "disagree": 0}, "on_each_pair's_order": {"agree": 4, "disagree": 0, "too_close_to_tell": 2}, "mean_difference": -28.9, "mean_absolute_difference_as_percent_of_the_mean_size": 9.0, "mean_absolute_difference_in_changes_between_members_as_percent_of_their_mean_size": 76.2}, "ωB97M(2) against ωB97M-V": {"on_each_member's_sign": {"agree": 4, "disagree": 0}, "on_each_pair's_order": {"agree": 5, "disagree": 0, "too_close_to_tell": 1}, "mean_difference": 8.05, "mean_absolute_difference_as_percent_of_the_mean_size": 2.5, "mean_absolute_difference_in_changes_between_members_as_percent_of_their_mean_size": 8.7}, "CCSD(T) against ωB97M-V": {"on_each_member's_sign": {"agree": 4, "disagree": 0}, "on_each_pair's_order": {"agree": 5, "disagree": 0, "too_close_to_tell": 1}, "mean_difference": 9.27, "mean_absolute_difference_as_percent_of_the_mean_size": 2.9, "mean_absolute_difference_in_changes_between_members_as_percent_of_their_mean_size": 14.7}}}, {"quantity": "the length of the bond that breaks, in Å", "methods_and_checks": ["Relaxed in PBE0-D3(BJ), in the DFT code. On 33 measured gas-phase bond lengths, PBE0-D3(BJ) is off by a mean of 0.009 Å (0.5%), and passes the marks that were set beforehand."], "members": [{"member": "InH2(OiPr) (Z = H)", "PBE0-D3(BJ)": 1.987}, {"member": "InMe2(OiPr) (Z = Me)", "PBE0-D3(BJ)": 2.009}, {"member": "In(NMe2)2(OiPr) (Z = NMe2, dimethylamido)", "PBE0-D3(BJ)": 1.994}, {"member": "In(OiPr)3 (Z = OiPr, isopropoxo)", "PBE0-D3(BJ)": 1.983}]}]}